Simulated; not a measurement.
{"formula": "Na2PdO2", "space_group": "Cmc2_1", "property": "effective masses", "method": {"name": "r²SCAN without spin–orbit coupling or phonons, as the bare bands' conductivity masses, averaged over each edge's carriers at 300 K", "program": "The DFT code and BoltzTraP2 26.3.1"}, "notes": ["A carrier's mass is the harmonic mean over directions.", "The distance to the next band is the least at one k-point, among the states within 0.1 eV of the edge.", "Coordinates of k are in the reciprocal axes of the conventional cell.", "The remaining notes are on the crystal's structure and ground state.", "In our tests on compounds of Rh, Ir, Pd, Pt or Au with oxygen or a halogen, the gap in r²SCAN was typically 30 to 50% narrower than HSE06's, which may itself be too wide."], "caution": "Some of these results are doubtful; see the notes after them.", "values": {"electron_mass_mₑ": 1.8, "electron_masses_by_direction_mₑ": {"along a": 0.72, "along b": 5.2, "along c": 8.3}, "electron_density_of_states_mass_mₑ": 7.8, "effective_density_of_conduction_states_at_300_K_per_cm3": 5.5e+20, "conduction_bottom_at": "near k = (0.27, 0.95, 0.42)", "distance_to_the_next_conduction_band_eV": 0.0, "hole_mass_mₑ": 3.5, "hole_masses_by_direction_mₑ": {"along a": 1.5, "along b": 7.0, "along c": 17}, "hole_density_of_states_mass_mₑ": 6.9, "effective_density_of_valence_states_at_300_K_per_cm3": 4.5e+20, "valence_top_at": "zone-boundary point k = (0, 1, 0.5)", "distance_to_the_next_valence_band_eV": 0.0}, "structure": {"cell": {"a": 3.024, "b": 10.23, "c": 8.329}, "sites": [["Na", "4a", 0, 0.1028, 0], ["Na", "4a", 0, 0.3492, 0.1818], ["Pd", "4a", 0, 0.3782, 0.8447], ["O", "4a", 0, 0.0111, 0.2527], ["O", "4a", 0, 0.2306, 0.444]], "relaxed_in": "r²SCAN", "starting_structure": "a calculated one from the Open Quantum Materials Database"}, "ground_state": {"method": "r²SCAN", "program": "dft", "energy_above_hull_meV_per_atom": 8, "magnetic_order": "none"}, "notes_on_the_results": {"notes": ["Two bands meet at the conduction bottom, to within 5 meV.", "Two bands meet at the valence top, to within 5 meV.", "The gap of these bands, 1.87 eV, is well under HSE06's with spin–orbit coupling, 3.37, so their edges may be other states than the real ones, or have other shapes.", "The remaining notes are on the crystal's structure and ground state.", "The crystal lies 8 meV per atom above another structure of this formula, one built by analogy with a form of Na₂PtO₂, in space group Immm."], "on_the_method": {"known_error": "We have no test on bands as narrow as its holes', whose masses depend strongly on the functional, and whose real carriers often hop as small polarons."}}, "run_times": {"this_property": ["r²SCAN single point with band energies, 2 runs (10 atoms, 80 k-points): 7 s (bands at 1 k-point) and 17 s (bands at 88 k-points) on 4 vCPUs (Intel Xeon).", "r²SCAN single point with band energies, 4 runs (10 atoms, 80 k-points): from 4 s (bands at 268 k-points) to 29 s (bands at 281 k-points) on 16 vCPUs, summing to 64 s.", "BoltzTraP2, band interpolation and Boltzmann transport (10 atoms, 4 bands, 597 irreducible k-points): 7 s on 4 vCPUs (AMD EPYC).", "Together these used 19 vCPU-minutes."]}}